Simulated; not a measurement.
{"formula": "Ir2S3", "space_group": "Pbcn", "property": "point defect", "of": {"defect": "F on S's site", "site": ["S", "4c", 0, 0.5452, 0.25]}, "method": {"name": "HSE06 supercell at one k-point, with the atoms held where r²SCAN left them after a search in PBEsol, and corrected for its size", "program": "VASP 6.6.1, with our DFT code for the band gap and the permittivities, our DFT code for the step to the valence-band top, and pydefect 0.10.1 for the correction", "known_error": "Twenty donors' levels were 0.13 eV from measured ones on average, but the eight deeper than 0.1 eV were 0.3 off and the worst 1.2. Any check of this hybrid's levels against measurement, here or in the notes, used r²SCAN's step from the supercell's highest filled level to the valence-band top. None was repeated with the hybrid's own step, which is used here. That step is calculated in our DFT code, and is taken to be the same in VASP."}, "notes": ["Charges from +1 to −1 were calculated, in a supercell of 80 atoms whose images lie 12.1 Å apart. There, at one mean-value k-point, away from Γ, VASP relaxed nine defect structures with PBEsol, and then, with r²SCAN, the best at each charge that the defect held. A relaxation stops, often at its first step in the second functional, once it is predicted to gain under 4 meV more in the first or 8 meV in the second, and that gain is counted. One that runs out of steps may have up to 50 meV left. The size correction (after Kumagai and Oba) uses a static permittivity of 16.7 to 18.4 by axis. Of two sites it is on the one that is lowest at a charge of +1, by 0.33 eV in PBEsol. Its other charges were started only there, and on another site its levels may differ.", "Only the nearest neighbours are listed, so longer bonds may be left out."], "caution": "Some of these results are doubtful; see the notes after them.", "structure": {"cell": {"a": 8.502, "b": 6.027, "c": 6.167}, "sites": [["Ir", "8d", 0.1078, 0.2493, 0.0297], ["S", "4c", 0, 0.5452, 0.25], ["S", "8d", 0.1502, 0.1093, 0.391]], "relaxed_in": "r²SCAN", "starting_structure": "a calculated one from the Materials Project"}, "values": {"host_band_gap_eV": 1.78, "stable_charges": [1, 0, -1], "further_charges_may_be_stable": true, "transition_levels": [{"charges": "+1/0", "above_valence_band_eV": 0.94, "below_conduction_band_eV": 0.84}, {"charges": "0/-1", "above_valence_band_eV": 1.32, "below_conduction_band_eV": 0.46}]}, "ground_state": {"method": "r²SCAN", "program": "our DFT code", "energy_above_hull_meV_per_atom": 0, "magnetic_order": "none"}, "notes_on_the_results": {"notes": ["VASP then ran HSE06 on three of the defect's structures and on the perfect cell, with the atoms held. Those are the states that were stable in r²SCAN or might become so, and the hybrid hasn't tested any other charge. The valence-band top is the perfect cell's highest level, moved by HSE06's own step from its k-point to the true top, and the gap of 1.8 eV is HSE06's by our DFT code. These values leave out spin–orbit coupling, which narrows the ground state's gap by 0.04 eV. The step from the perfect cell's highest filled level to the valence-band top is 0.34 eV, by two HSE06 runs in our DFT code on r²SCAN's structures: the perfect supercell at its one k-point, and the crystal's own cell on a k-mesh. Having only one k-point shifts that level, usually downwards through the exact exchange, and counting the step from it cancels that error.", "As the Fermi level rises through the gap, the defect's charge goes from +1 to 0, then −1. (+1/0) lies 0.94 eV above the valence-band top and 0.84 eV below the conduction-band bottom. (0/−1) lies 1.32 eV above the valence-band top and 0.46 eV below the conduction-band bottom.", "Counting from the valence-band top, the study from r²SCAN's energies, in the same gap, has (+1/0) at 1.29 eV; (0/−1) at 1.58 eV. Not all of that study's levels are settled.", "At a charge of +1, it has 4 Ir at 2.22 to 2.65 Å, where S had 4 Ir at 2.31 to 2.42 Å. At a charge of 0, with one unpaired electron and 50% of the atoms' spin on two Ir, it has 4 Ir at 2.21 to 2.69 Å, where S had 4 Ir at 2.31 to 2.42 Å, and lies 0.3 Å off the site. At a charge of −1, it has 2 Ir at 2.19 Å, where S had 4 Ir at 2.31 to 2.42 Å (of which 2 Ir are now 2.75 Å away), and lies 0.3 Å off the site.", "At a charge of −1 a carrier has a wide orbital, which in so small a cell gains up to 0.10 eV too much by exchange with itself, so it may be bound that much less.", "This method has missed carriers that trap themselves on low-spin Co in its oxides, so it may miss one on Ir here, and a level near a band edge may in truth be deeper. At a charge of −1 the extra electrons spread widely from each of the search's usual starting structures that settled in PBEsol, whose conduction band lies too low. A DX centre isn't ruled out.", "Another form of this crystal is 1 meV per atom lower, so this one may be unstable to a distortion that this supercell can't hold.", "The remaining notes are on the crystal's structure and ground state.", "At its size, the gap in r²SCAN is typically 20 to 40% too narrow, by our tests, and can be under half the real one."]}, "run_times": {"this_property": ["Our DFT code, r²SCAN single point (20 atoms, 36 k-points): 16 s on 4 vCPUs (AMD EPYC).", "Our DFT code, HSE06 single point with band energies (20 atoms, 64 k-points, bands at 3 k-points): 4.0 min on 16 vCPUs (AMD EPYC).", "Our DFT code, r²SCAN single point with band energies (20 atoms, 64 k-points, bands at 4 k-points): 18 s on 4 vCPUs (AMD EPYC).", "Our DFT code, r²SCAN DFPT Γ-point phonons, permittivity and Born charges with their ground state (20 atoms, 72 k-points, further k-points of its own for the field's response): 2.4 min on 16 vCPUs (AMD EPYC).", "pydefect, finite-size charge corrections, 11 runs: 2 to 4 s each on 4 vCPUs, summing to 27 s.", "Our DFT code, HSE06 single point of the perfect supercell for the step to the valence-band top (80 atoms, 1 k-point): 35 s on 16 vCPUs (Intel Xeon).", "Our DFT code, HSE06 single point with band edges for the step to the valence-band top (20 atoms, 48 k-points): 38 s on 16 vCPUs (Intel Xeon).", "Its runs, timed or not, include those on the perfect crystal, and the semilocal search for the defect's structures."]}}